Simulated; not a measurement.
{"formula": "Gd2O2Se", "space_group": "P-3m1", "property": "relaxed structure and formation energy", "method": {"name": "r²SCAN", "program": "dft", "known_error": "On oxides and halides in our tests, it missed measured formation enthalpies by 0.07 eV per atom and volumes by 1% on average. Its competing phases and elements may have used any of our builds. Put on one zero, their energies agreed within 0.13 meV per atom in nine of ten, but about one magnetic run in fifty ended in another state."}, "notes": ["A learned potential took the relaxation's first steps, and DFT finished it. No distortion of lower symmetry was looked for, except any that an order of spins or orbitals brings, so the crystal may be unstable against one.", "The hull is built from a list of measured and predicted phases of these elements, in the same method. Most of those were relaxed by a learned potential and then loosely by DFT, which in a few left the potential's cell as it was.", "Its gap is called direct or indirect in the zone of the magnetic cell, which is twice as large as the crystal's primitive cell and folds its bands.", "The gap in r²SCAN is typically 20 to 30% too narrow, by our tests.", "r²SCAN can choose the wrong magnetic order, or give one to a crystal that really has none."], "caution": "Some of these results are doubtful; see the notes after them.", "values": {"formation_energy_eV_per_atom": -3.336, "energy_above_hull_meV_per_atom": 0, "cohesive_energy_eV_per_atom": 6.59, "band_gap_eV": 2.46, "gap_is_direct": false, "least_direct_gap_eV": 2.56, "density_g_per_cm3": 7.83, "volume_Å3_per_atom": 18.04, "magnetic_order": "antiferromagnetic", "kind_of_order_is_decided_in_this_method": true, "net_moment_μB_per_formula_unit": 0.0, "dimensions_of_bonding": 3, "is_polar": false, "nearest_neighbours_Å": {"Gd–O": 2.31, "Gd–Se": 3.0}, "neighbours": {"Gd": "4 O (1 at 2.31 and 3 at 2.32 Å) and 3 Se at 3.00 Å", "O": "4 Gd (1 at 2.31 and 3 at 2.32 Å)", "Se": "6 Gd at 3.00 Å"}, "shortest_distances_of_other_pairs_Å": {"Gd–Gd": 3.66}, "lowest_mixture_of_other_formulas": [{"formula": "Gd2O3", "space_group": "Ia-3", "share_of_atoms": 0.5, "formation_energy_eV_per_atom": -3.722, "structure_is_from": "the Materials Project"}, {"formula": "Gd2OSe2", "space_group": "Pnma", "share_of_atoms": 0.5, "formation_energy_eV_per_atom": -2.74, "structure_is_from": "the Materials Project"}], "energy_above_that_mixture_meV_per_atom": -105}, "measured": ["Measured at an unlisted temperature: a = 3.873 Å and c = 6.854 Å (Eick, Acta Crystallographica 13, 161, 1960; COD 2310835). The relaxed volume is 1.3% larger. In the measured cell, the relaxed fractional coordinates put every atom within 0.04 Å of its measured place.", "The measured optical gap is about 3.6 eV, at an unstated temperature, on a powder, taken here to be of the form with space group P-3m1 (Tarasenko et al., Journal of Solid State Chemistry, 2022).", "The measured melting point is 2348 K (Tarasenko et al., Journal of Solid State Chemistry, 2022).", "Measured: volume 17.81 Å³/atom (diffraction)."], "structure": {"cell": {"a": 3.891, "c": 6.878}, "sites": [["Gd", "2d", "1/3", "2/3", 0.2898], ["O", "2d", "1/3", "2/3", 0.6251], ["Se", "1a", 0, 0, 0]], "relaxed_in": "r²SCAN", "before_relaxation": {"source": "a measured one from the Crystallography Open Database", "space_group": "P-3m1", "cell": {"a": 3.873, "c": 6.854}, "sites": [["Gd", "2d", "1/3", "2/3", 0.29], ["O", "2d", "1/3", "2/3", 0.62], ["Se", "1a", 0, 0, 0]]}}, "notes_on_the_results": {"notes": ["Through its 4 O and 3 Se, Gd shares edges with 12 Gd, and corners with 3 Gd.", "The formation energy is relative to ferromagnetic hcp Gd, O₂ molecules and trigonal Se.", "Learned potentials relaxed some other structures of this formula and put them higher, and DFT didn't calculate them, so one may still be lower. The nearest is in space group I4/mmm, and is estimated to lie about 35 meV per atom higher.", "The relaxed crystal is itself among the listed phases, one from the Materials Project, and the Materials Project or the COD lists a sample in its space group."]}, "run_times": {"relaxation_and_ground_state": ["r²SCAN single point, 11 runs (spin-polarised): from 5 s (5 atoms, 144 k-points, light settings) to 13 s (5 atoms, 576 k-points) on 4 vCPUs (AMD EPYC), summing to 93 s.", "r²SCAN single point (10 atoms, 288 k-points, spin-polarised): 10 s on 16 vCPUs (AMD EPYC).", "r²SCAN relaxation (5 atoms, 144 k-points, spin-polarised, 6 steps): 14 s on 4 vCPUs (AMD EPYC).", "r²SCAN single point with band energies, 2 runs (10 atoms, 288 k-points, spin-polarised): 11 s (bands at 10 k-points) and 19 s (bands at 104 k-points) on 16 vCPUs (AMD EPYC).", "Together these used 18 vCPU-minutes."]}}